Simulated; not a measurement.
{"formula": "Ni0.25Mn0.75WO4", "space_group": "P2/c", "property": "random alloy", "of": {"alloy": "Ni1-xMnxWO4", "x": 0.75}, "method": {"name": "r²SCAN+U (U = 1.7 eV on Mn, 2.4 eV on Ni and 3 eV on W) on a special quasirandom cell of 96 atoms, at 0 K and without the entropy of mixing; the gap is HSE06's without spin–orbit coupling, from that cell's highest filled level to its lowest empty one", "program": "The DFT code, and icet 4.0 for the arrangement", "known_error": "In our tests on 44 magnetic insulators of 3d metals, HSE06 missed the measured gap, mostly an edge of absorption, by 0.7 eV on average, and was usually too wide."}, "notes": ["The gap is that of one small arrangement, whose outermost levels may lie on a few atoms, so it can differ in a larger cell.", "In our tests two codes' mixing energies differed by up to 1.3 meV per atom, which here would be 0.04 eV in the interaction parameter.", "r²SCAN+U can choose the wrong magnetic order for an end member, or give one to a crystal that really has none.", "The cell holds only 4 Ni atoms, so it is a rough stand-in for a random alloy.", "The distances are means over each shared site's 6 nearest atoms.", "The formation energy is relative to Mn's fitted energy, Ni's fitted energy, W's fitted energy and O₂'s fitted energy."], "structure": {"cell": {"a": 4.764, "b": 5.744, "c": 4.981, "beta": 90.82}, "sites": [[{"Ni": 0.25, "Mn": 0.75}, "2e", 0, 0.1747, 0.25], ["W", "2f", 0.5, 0.6797, 0.25], ["O", "4g", 0.2464, 0.1254, 0.6031], ["O", "4g", 0.2876, 0.3955, 0.0605]], "relaxed_in": "r²SCAN+U", "starting_structure": "one between the relaxed NiWO4 and MnWO4, both begun in the structure of NiWO4, which is a measured one from the Crystallography Open Database"}, "values": {"band_gap_eV": 3.2, "mixing_energy_meV_per_atom": 3.5, "interaction_parameter_eV_per_shared_site": 0.111, "formation_energy_eV_per_atom": -2.173, "net_spin_moment_μB_per_atom": 0.0, "mean_sizes_of_spin_moments_in_atomic_spheres_μB": {"Mn": 4.16, "Ni": 1.72}, "density_g_per_cm3": 7.4, "volume_Å3_per_atom": 11.36, "volume_above_vegards_law_percent": -0.2, "mean_nearest_neighbour_distances_Å": {"Ni–O": 2.1, "Mn–O": 2.16}}, "ground_state": {"method": "r²SCAN+U", "program": "dft", "energy_above_hull_meV_per_atom": 3}, "notes_on_the_results": {"notes": ["The cell's spins were started in the antiferromagnetic order that was found for MnWO4. No other start was tried, so a lower state may exist, and a real alloy's spins may be disordered. The mixing energy is taken from each end member's own lowest state, which for NiWO4 is antiferromagnetic.", "The structure is the supercell's average, in NiWO4's symmetry, and the atoms lie up to 0.08 Å from its sites. A learned potential took the relaxation's first steps, and DFT finished it."]}, "run_times": {"this_property": ["r²SCAN+U single point, 15 runs: from 8 s (12 atoms, 72 k-points, light settings) to 84 s (24 atoms, 150 k-points, spin-polarised) on 4 vCPUs, summing to 5.2 min.", "r²SCAN+U single point, 6 runs (24 atoms, spin-polarised, light settings): from 7 s (36 k-points) to 10 s (45 k-points) on 16 vCPUs (AMD EPYC), summing to 53 s.", "r²SCAN+U relaxation (12 atoms, 72 k-points, spin-polarised, 7 steps): 41 s on 4 vCPUs (Intel Xeon Platinum 8488C).", "r²SCAN+U single point with band energies, 3 runs (24 atoms, spin-polarised): from 61 s (150 k-points, bands at 26 k-points) to 69 s (24 k-points, bands at 15 k-points) on 4 vCPUs, summing to 3.3 min.", "r²SCAN+U+SOC single point with band energies (24 atoms, 24 k-points, bands at 15 k-points): 99 s on 16 vCPUs (AMD EPYC).", "The learned potential PET-OMat, first guess at the structure, which DFT may not use (12 atoms): 6 s on 4 vCPUs (AMD EPYC).", "r²SCAN+U single point, 13 runs (spin-polarised): from 10 s (12 atoms, 72 k-points, light settings) to 39 s (24 atoms, 32 k-points, light settings) on 4 vCPUs (Intel Xeon), summing to 5.0 min.", "r²SCAN+U single point, 8 runs (spin-polarised): from 7 s (24 atoms, 36 k-points, light settings) to 13 min (96 atoms, 48 k-points) on 16 vCPUs (Intel Xeon), summing to 14 min.", "r²SCAN+U relaxation, 2 runs (spin-polarised): 25 s (12 atoms, 72 k-points, 7 steps) and 3.7 min (96 atoms, 8 k-points, 6 steps) on 16 vCPUs (Intel Xeon).", "r²SCAN+U single point with band energies, 5 runs (spin-polarised): from 24 s (24 atoms, 150 k-points, bands at 25 k-points) to 21 min (96 atoms, 48 k-points, bands at 38 k-points) on 16 vCPUs (Intel Xeon), summing to 38 min.", "The learned potential PET-OMat, relaxations of the shaken end members, with the choice of their supercell (96 atoms): 46 s on 4 vCPUs (AMD EPYC).", "icet and the learned potential PET-OMat, search for a special quasirandom structure, and its relaxation to start DFT from (96 atoms): 35 s on 4 vCPUs (AMD EPYC).", "HSE06 single point with band energies (96 atoms, 8 k-points, bands at 3 k-points, spin-polarised): 12 min on 32 vCPUs (Intel Xeon).", "Together these used 23 vCPU-hours.", "Of these, the runs added for a random alloy's supercell (methods run: r²SCAN+U, a learned potential, HSE06) used 23 vCPU-hours.", "A calculation may also rest on runs that weren't added for it.", "Its runs, timed or not, include those on its pure end members."]}}